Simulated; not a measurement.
{"formula": "Sm2Co3Ge5", "space_group": "Ibam", "property": "plasma frequency and Fermi velocity", "method": {"name": "r²SCAN", "program": "Our DFT code and BoltzTraP2 26.3.1", "known_error": "In our tests on 28 metals, its plasma frequencies missed the measured ones by 13% in the median and were mostly too high, most of all in the magnets Fe and FeSn, at 1.7 and 2.6 times the measured."}, "notes": ["BoltzTraP2 interpolated the bands from 3682 irreducible k-points. The sums over the Fermi surface are at 300 K, without spin–orbit coupling. The plasma frequency is Drude's, unscreened. All electrons are taken to have one mean free path λ, which isn't calculated. Correlations that make electrons heavier are left out.", "These are the figures of the magnetic order that is given, and can change much with that order.", "The remaining notes are on the crystal's structure and ground state.", "Sm is calculated as trivalent, with its 4f electrons held in the core, so their moment and levels are left out. Its PAW file is pslibrary's, regenerated with an added f projector that was set by agreement with VASP.", "r²SCAN can give a metal moments that are too large, or that the real one lacks, and can choose the wrong order."], "caution": "The crystal's structure or ground state is in some doubt; see the notes after the results.", "structure": {"cell": {"a": 9.666, "b": 11.714, "c": 5.836}, "sites": [["Sm", "8j", 0.2366, 0.3658, 0], ["Co", "4a", 0, 0, 0.25], ["Co", "8j", 0.1066, 0.6375, 0], ["Ge", "4b", 0.5, 0, 0.25], ["Ge", "8g", 0, 0.2321, 0.25], ["Ge", "8j", 0.1599, 0.097, 0]], "relaxed_in": "r²SCAN", "starting_structure": "a calculated one from the Materials Project"}, "values": {"plasma_frequency_eV": 2.62, "rms_fermi_velocity_1e5_m_per_s": 2.92, "resistivity_times_mean_free_path_1e-16_ohm_m2": 23.1, "lowest_plasma_frequency_eV": 2.49, "highest_plasma_frequency_eV": 2.74, "resistivity_times_mean_free_path_along_best_axis_1e-16_ohm_m2": 22.4, "resistivity_times_mean_free_path_along_worst_axis_1e-16_ohm_m2": 24.5, "spin_polarisation_of_current_percent": 21}, "ground_state": {"method": "r²SCAN", "program": "our DFT code", "energy_above_hull_meV_per_atom": 0, "magnetic_order_without_4f_moments": "ferromagnetic", "kind_of_order_is_decided_in_this_method": false}, "notes_on_the_results": {"notes": ["The plasma frequency is 2.74 eV along c, 2.63 along b and 2.49 along a, with a root mean square of 2.62.", "The resistivity times λ is 22.4 × 10⁻¹⁶ Ω m² along b, 22.7 along c and 24.5 along a, with a harmonic mean of 23.1.", "The mean plasma frequency is 2.04 eV for the majority spin and 1.65 eV for the minority spin, which add in squares. In these sums the two spins have 0.22 and 0.28 states per eV and atom, with root-mean-square velocities of 3.42 and 2.45 × 10⁵ m/s. With one relaxation time, the current's spin polarisation is 21%, in favour of the majority spin.", "The remaining notes are on the crystal's structure and ground state.", "The crystal's relaxation began in space group C2/c with 20 atoms in the primitive cell, and ended within 0.03 Å of the higher symmetry of space group Ibam.", "The magnetic order is undecided, since the lowest states are too close to rank with confidence."]}, "run_times": {"this_property": ["Our DFT code, r²SCAN single point with band energies, 21 runs (20 atoms, 324 k-points, spin-polarised): from 81 s (bands at 72 k-points) to 2.8 min (bands at 320 k-points) on 16 vCPUs (AMD EPYC), summing to 44 min.", "BoltzTraP2, band interpolation and Boltzmann transport, 4 runs (20 atoms, 15 bands): from 4 s (72 irreducible k-points) to 15 s (1,398 irreducible k-points) on 4 vCPUs (AMD EPYC), summing to 29 s.", "BoltzTraP2, band interpolation and Boltzmann transport (20 atoms, 15 bands, 3,682 irreducible k-points): 43 s on 32 vCPUs (AMD EPYC).", "Together these used 12 vCPU-hours."]}}